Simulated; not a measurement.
{"formula": "Sc2S3", "space_group": "Fddd", "property": "dielectric response", "method": {"name": "r²SCAN perturbation theory, at 0 K", "program": "dft", "known_error": "In our tests against measurements, in r²SCAN, electronic permittivities over 5, in transition metals' compounds, were typically 16% too high (12 crystals), and static ones under 20 in those compounds were 13% off (10, mostly measured at room temperature)."}, "notes": ["In our tests on crystals that have gaps under 1.5 eV and no Pb or Bi, the electronic permittivity was up to 40% off.", "The indices and the reflectance, at normal incidence, hold well below the gap and above the vibrations, and the polarisability is by Clausius and Mossotti's relation. A single permittivity is a mean over directions, and the single index and the reflectance follow from the mean electronic permittivity. The principal indices are listed lowest first, and the birefringence is their spread.", "Tensors have x along a and y in the plane of a and b, and a Born tensor is that of the atom at its site's listed position, with a row for each direction of the field. An element's sites are numbered in the structure's order.", "The listed frequencies are harmonic, at Γ and transverse, with each degenerate set given once. Stability away from Γ wasn't calculated.", "The remaining notes are on the crystal's structure and ground state.", "The gap in r²SCAN is typically 20 to 30% too narrow, by our tests."], "structure": {"origin_choice": 2, "cell": {"a": 7.413, "b": 10.42, "c": 22.12}, "sites": [["Sc", "16g", 0.125, 0.125, 0.0414], ["Sc", "16g", 0.125, 0.125, 0.3774], ["S", "16e", 0.3653, 0.125, 0.125], ["S", "32h", 0.1166, 0.3702, 0.2056]], "relaxed_in": "r²SCAN", "starting_structure": "a calculated one from the Materials Project"}, "values": {"static_permittivity": 19.6, "electronic_permittivity": 7.12, "ionic_permittivity": 12.5, "refractive_index": 2.67, "principal_refractive_indices": [2.65, 2.667, 2.686], "birefringence": 0.036, "reflectance_below_the_gap": 0.207, "electronic_polarisability_Å3_per_formula_unit": 17.1, "static_permittivity_tensor": [[19.3, 0, 0], [0, 20.5, 0], [0, 0, 19.0]], "electronic_permittivity_tensor": [[7.02, 0, 0], [0, 7.11, 0], [0, 0, 7.21]], "born_charges_e": [{"site": "Sc1", "mean": 3.67, "tensor": [[2.99, 0.67, 0], [0.6, 3.32, 0], [0, 0, 4.71]]}, {"site": "Sc2", "mean": 4.13, "tensor": [[4.61, -1.27, 0], [-1.42, 4.44, 0], [0, 0, 3.33]]}, {"site": "S1", "mean": -2.52, "tensor": [[-1.63, 0, 0], [0, -3.61, -0.08], [0, -0.11, -2.3]]}, {"site": "S2", "mean": -2.64, "tensor": [[-2.98, 0.25, 0.83], [0.25, -2.07, 0.21], [0.81, 0.24, -2.87]]}], "infrared_active_frequencies_cm-1": [125, 126, 148, 149, 187, 202, 204, 229, 231, 235, 241, 243, 250, 266, 272, 283, 287, 312, 323, 331, 342], "permittivity_that_each_adds": [0.01, 0.07, 0.01, 0.74, 1.13, 1.58, 1.23, 1.36, 0.02, 0.78, 1.34, 2.28, 0.64, 0.1, 0.08, 0.18, 0.25, 0.2, 0.23, 0.11, 0.13], "other_optical_frequencies_cm-1": [80, 105, 123, 141, 152, 157, 158, 158, 166, 182, 194, 198, 199, 204, 226, 230, 235, 236, 244, 248, 250, 259, 263, 266, 269, 283, 287, 294, 295, 302, 320, 324, 328, 347, 370, 376], "highest_polar_longitudinal_frequency_cm-1": 400}, "ground_state": {"method": "r²SCAN", "program": "dft", "energy_above_hull_meV_per_atom": 0, "magnetic_order": "none"}, "notes_on_the_results": {"notes": ["Of the 12.5 that the ions add to the mean permittivity, 2.28 comes from the vibration at 243 cm⁻¹ (kinetic energy 70% S and 30% Sc), 1.58 from that at 202 cm⁻¹ (65% Sc and 35% S) and 1.36 from that at 229 cm⁻¹ (67% S and 33% Sc). The lowest vibration that adds 0.1 or more is at 149 cm⁻¹ (78% Sc and 22% S), and adds 0.74. The polar vibrations' mean frequency, weighted by what each adds and taken over inverse squares, is 218 cm⁻¹.", "The lowest optical vibration's kinetic energy is 63% Sc and 37% S, and the highest one's 51% S and 49% Sc.", "The structure's symmetry forbids piezoelectricity."]}, "run_times": {"this_property": ["r²SCAN DFPT Γ-point phonons, permittivity and Born charges with their ground state (20 atoms, 48 k-points, 256-point k-mesh for the field's response in a reduced basis): 11 min on 16 vCPUs (AMD EPYC)."]}}